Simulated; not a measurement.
{"formula": "ZnIn4P4S", "space_group": "R3m", "property": "dielectric response", "method": {"name": "r²SCAN perturbation theory for the field, and r²SCAN+rVV10 finite displacements for the vibrations, at 0 K", "program": "dft", "known_error": "In our tests against measurements, in r²SCAN, electronic permittivities of main-group and closed-shell compounds were typically 4% too high (65 crystals), and static ones under 20 were 4% off (85, mostly measured at room temperature)."}, "notes": ["In our tests on crystals that have gaps under 1.5 eV and no Pb or Bi, the electronic permittivity was up to 40% off.", "The indices and the reflectance, at normal incidence, hold well below the gap and above the vibrations, and the polarisability is by Clausius and Mossotti's relation. A single permittivity is a mean over directions, and the single index and the reflectance follow from the mean electronic permittivity. The principal indices are listed lowest first, and the birefringence is their spread.", "Tensors have x along a and y in the plane of a and b, and a Born tensor is that of the atom at its site's listed position, with a row for each direction of the field. An element's sites are numbered in the structure's order.", "The listed frequencies are harmonic, at Γ and transverse, with each degenerate set given once. Stability away from Γ wasn't calculated.", "The static permittivity is for a cell that keeps its shape, so it leaves out any part from a piezoelectric strain."], "caution": "Some of these results are doubtful; see the notes after them.", "structure": {"cell": {"a": 4.113, "c": 50.026}, "sites": [["Zn", "3a", 0, 0, 0], ["In", "3a", 0, 0, 0.2001], ["In", "3a", 0, 0, 0.3966], ["In", "3a", 0, 0, 0.6015], ["In", "3a", 0, 0, 0.7983], ["P", "3a", 0, 0, 0.0461], ["P", "3a", 0, 0, 0.2513], ["P", "3a", 0, 0, 0.4478], ["P", "3a", 0, 0, 0.8495], ["S", "3a", 0, 0, 0.6516]], "relaxed_in": "r²SCAN+rVV10", "starting_structure": "a calculated one, made by putting other elements into a structure from the Materials Project or the Crystallography Open Database and relaxing it with the learned potential PET-OMat"}, "values": {"static_permittivity": 12.1, "electronic_permittivity": 8.71, "ionic_permittivity": 3.43, "refractive_index": 2.95, "principal_refractive_indices": [2.923, 2.964, 2.964], "birefringence": 0.041, "reflectance_below_the_gap": 0.244, "electronic_polarisability_Å3_per_formula_unit": 42.0, "static_permittivity_tensor": [[12.4, 0, 0], [0, 12.4, 0], [0, 0, 11.5]], "electronic_permittivity_tensor": [[8.79, 0, 0], [0, 8.79, 0], [0, 0, 8.54]], "born_charges_e": [{"site": "Zn", "mean": 2.14, "tensor": [[2.09, 0, 0], [0, 2.09, 0], [0, 0, 2.25]]}, {"site": "In1", "mean": 2.46, "tensor": [[2.51, 0, 0], [0, 2.51, 0], [0, 0, 2.36]]}, {"site": "In2", "mean": 2.46, "tensor": [[2.48, 0, 0], [0, 2.48, 0], [0, 0, 2.41]]}, {"site": "In3", "mean": 2.75, "tensor": [[2.67, 0, 0], [0, 2.67, 0], [0, 0, 2.92]]}, {"site": "In4", "mean": 2.45, "tensor": [[2.5, 0, 0], [0, 2.5, 0], [0, 0, 2.34]]}, {"site": "P1", "mean": -2.35, "tensor": [[-2.43, 0, 0], [0, -2.43, 0], [0, 0, -2.19]]}, {"site": "P2", "mean": -2.48, "tensor": [[-2.53, 0, 0], [0, -2.53, 0], [0, 0, -2.37]]}, {"site": "P3", "mean": -2.42, "tensor": [[-2.48, 0, 0], [0, -2.48, 0], [0, 0, -2.3]]}, {"site": "P4", "mean": -2.44, "tensor": [[-2.49, 0, 0], [0, -2.49, 0], [0, 0, -2.34]]}, {"site": "S", "mean": -2.57, "tensor": [[-2.32, 0, 0], [0, -2.32, 0], [0, 0, -3.08]]}], "infrared_active_frequencies_cm-1": [38, 41, 52, 57, 96, 104, 156, 172, 182, 294, 314, 317, 320, 321, 329, 334, 336, 363], "permittivity_that_each_adds": [0.0, 0.0, 0.0, 0.01, 0.01, 0.0, 0.0, 0.0, 1.08, 0.95, 1.09, 0.0, 0.18, 0.06, 0.0, 0.0, 0.0, 0.02], "other_optical_frequencies_cm-1": [], "highest_polar_longitudinal_frequency_cm-1": 366}, "ground_state": {"method": "r²SCAN+rVV10", "program": "dft", "energy_above_hull_meV_per_atom": 38, "magnetic_order": "none"}, "notes_on_the_results": {"notes": ["The least direct gap is only 0.98 eV in r²SCAN+rVV10, whose gaps are usually too narrow, so the electronic permittivity and the figures that grow with it may be too large. In our tests r²SCAN's ε∞ was 7% above measurement in GaAs, but 29% in Cu₂O, whose band edge has d states.", "Of the 3.43 that the ions add to the mean permittivity, 1.09 comes from the vibration at 314 cm⁻¹ (kinetic energy 79% P and 20% In), 1.08 from that at 182 cm⁻¹ (77% S and 22% Zn) and 0.95 from that at 294 cm⁻¹ (46% P, 31% S and 19% In). The polar vibrations' mean frequency, weighted by what each adds and taken over inverse squares, is 243 cm⁻¹. That leaves out those under 182 cm⁻¹, which together add only 0.03.", "The lowest optical vibration's kinetic energy is 75% In and 18% P, and the highest one's 81% P and 14% Zn.", "The remaining notes are on the crystal's structure and ground state.", "At its size, the gap in r²SCAN+rVV10 is typically 20 to 40% too narrow, by our tests, and can be under half the real one."]}, "run_times": {"this_property": ["r²SCAN+rVV10 finite-difference Γ-point phonons with their ground state (10 atoms, 121 k-points): 70 s on 16 vCPUs (AMD EPYC).", "r²SCAN DFPT permittivity and Born charges with their ground state (10 atoms, 121 k-points, 289-point k-mesh for the density and further k-points of its own for the field's response): 49 s on 16 vCPUs (AMD EPYC).", "Together these used 32 vCPU-minutes."]}}